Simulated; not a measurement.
{"formula": "TlSbS2", "space_group": "P-1", "property": "refractive index and optical absorption", "method": {"name": "r²SCAN+rVV10 by independent particles, moved to HSE06's gap, without excitons, local fields, phonons or spin–orbit coupling", "program": "dft", "known_error": "In our tests on 54 crystals with direct gaps over 1.2 eV, it missed the refractive index measured below the gap by 3% on average, while Abbe numbers were about a quarter too high, and absorption near the edge was often only half the measured."}, "notes": ["Local fields, which are strong in a molecule or a molecular ion, would lower the index most along its bonds, and can halve the birefringence. If p, d or f levels of Tl and Sb form a band edge, spin–orbit coupling mixes them, which can brighten a weak or forbidden transition, though not one that parity forbids, and can shrink the spread between polarisations.", "The onsets share the error of HSE06's gap. In our tests on 150 semiconductors to which it gave 1 to 4 eV, HSE06 missed the measured gap by 0.3 eV on average, and was up to about 1 eV too narrow in ionic ones.", "Coordinates of k are in the reciprocal axes of the conventional cell.", "The remaining notes are on the crystal's structure and ground state.", "The gap in r²SCAN+rVV10 is typically 20 to 30% too narrow, by our tests."], "caution": "Some of these results are doubtful; see the notes after them.", "structure": {"cell": {"a": 6.148, "b": 6.319, "c": 11.78, "alpha": 101.37, "beta": 97.6, "gamma": 104.03}, "sites": [["Tl", "2i", 0.0606, 0.3087, 0.1613], ["Tl", "2i", 0.3987, 0.7169, 0.5841], ["Sb", "2i", 0.095, 0.2168, 0.6556], ["Sb", "2i", 0.468, 0.7854, 0.0939], ["S", "2i", 0.0877, 0.1824, 0.4058], ["S", "2i", 0.1271, 0.2134, 0.8803], ["S", "2i", 0.4863, 0.8125, 0.8613], ["S", "2i", 0.499, 0.7795, 0.3251]], "relaxed_in": "r²SCAN+rVV10", "starting_structure": "a measured one from the Crystallography Open Database"}, "values": {"refractive_index_at_long_wavelengths": 3.06, "electronic_permittivity": 9.35, "refractive_index_at_589_nm": 3.68, "refractive_index_at_589_nm_by_polarisation": {"at 13° from b": 3.34, "nearly perpendicular to the bc plane": 3.53, "along c": 4.13}, "birefringence_at_long_wavelengths": 0.488, "birefringence_at_589_nm": 0.795, "abbe_number": null, "onset_of_direct_absorption_at_1_per_μm_eV": 2.08, "onset_above_band_gap_eV": 0.21, "onset_of_direct_absorption_at_10_per_μm_eV": 2.47, "direct_absorption_at_589_nm_per_μm": 1.2, "efficiency_of_an_ideal_solar_cell_0.5_μm_thick_by_direct_absorption_percent": 19.6}, "measured": ["The measured optical gap is 1.85 eV, at an unstated temperature, by optical absorption, on a film, taken here to be of the form with space group P-1 (Estrella et al., 2002).", "A measured optical gap includes the effect of vibrations, which usually narrow it, by as much as 1 eV in the widest gaps. The exciton's binding lowers it too, and only some calculations include that. It can lie above a calculated one where the gap is indirect or forbidden, or where it is read from a Tauc plot, which depends on the kind of transition that is assumed.", "Measured: electronic permittivity 10.732 (300 K, refractive index dispersion)."], "ground_state": {"method": "r²SCAN+rVV10", "program": "dft", "energy_above_hull_meV_per_atom": 0, "magnetic_order": "none"}, "notes_on_the_results": {"notes": ["Every transition is moved up by 0.37 eV, which makes the least direct gap 1.88 eV, as in HSE06. That is also its band gap, to within 0.02 eV.", "The transition across r²SCAN+rVV10's least direct gap, at a point near k = (−0.44, 0.13, 0.18), is weak: its Kane energy 2|p|²/m is 0.14 eV, as a mean over polarisations. The first transition at that point whose mean Kane energy is 1 eV or more lies 0.63 eV higher.", "Some polarisation reaches 1 per μm at 2.03 eV, and at 2.21 eV all of them do, a spread of 0.18 eV. The first polarisation lies at 32° from a and the last at 41° from c, 88° apart.", "Up to 9 eV, the mean ε₂, smoothed, has a peak of 14 at 3.7 eV.", "Light of 589 nm lies above the direct gap, so the index there is the real part of a complex one, which we haven't tested and which can change fast with the wavelength. The mean index rises by 0.6352 from 656 to 486 nm, for an Abbe number of 4.2, which doesn't count, since the crystal absorbs at or near those wavelengths.", "Sunlight (AM1.5G) offers 17.7 mA/cm² above the band gap of 1.87 eV, of which a film 500 nm thick on a mirror, with no reflection at its front, absorbs 13.6. With only the radiative loss of a perfect absorber with that gap, a film's efficiency would be 19.6%.", "Spin–orbit coupling, which is left out, narrows the least direct gap by 0.06 eV, and may move the onsets by as much."]}, "run_times": {"this_property": ["HSE06 single point with band energies (16 atoms, 50 k-points, bands at 11 k-points): 78 s on 32 vCPUs (Intel Xeon).", "r²SCAN+rVV10 single point with independent-particle optics, 2 runs (16 atoms, 40 k-points): 13 s (1 k-point for the optics, 29 empty bands) and 3.2 min (77 empty bands) on 16 vCPUs (AMD EPYC).", "Together these used 97 vCPU-minutes."]}}